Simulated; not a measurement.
{"material": "amorphous Si₇₈La₂₂ oxynitride with 47% N", "family": "silicate glasses and oxynitrides", "design": {"base": "Si", "second": "La", "second_percent": 22, "third": null, "third_percent": 0, "fourth": null, "fourth_percent": 0, "nitrogen": 47}, "nominal_atomic_percent": {"La": 8.69, "N": 28.43, "O": 32.05, "Si": 30.83}, "method": "One cell of this glass, which learned potentials quenched from the melt and DFT then relaxed. One cell's values scatter about the glass's. Springs kept the hot anions from pairing. So fast a quench leaves more disorder than a real glass has, and the composition may really crystallise or unmix. VASP then calculated the cells in r²SCAN+rVV10 at one k-point, without spin. A cell counts as relaxed if no force is over 0.15 eV/Å. A learned potential proposes how the ions follow a strain or a field, and directions in which it slides are pinned. That can leave one cell's modulus a fifth too high. The moduli are Voigt's averages, an upper bound. Neighbours are counted within 1.32 times the cation's usual distance to its three nearest anions, and their means are over the cations. The mean bond length averages each kind of bond's median. The formation energy is from the elements' crystals and molecules, whose runs had their own cutoff and k-meshes, with no correction. The electrons' responses are plain r²SCAN's. The spectrum is of independent electrons on a finer mesh, with the empty bands raised by HSE06's shift. Tauc's line is fitted where α is 30,000 to 200,000 per cm, and no gap is given where it ends well below the cells' lowest transitions. The index is at 633 nm, from ε∞ in a finite field, with that spectrum's dispersion.", "check_against_measurements": {"summary": "Against measurements on dense films and bulk glasses of oxides and oxynitrides, this method's mean error, and its root-mean-square error in a change, were: density 1% low and 5% (45 cases); Young's modulus 18% low and 21% (29 cases); index 1% high and 3% (34 cases); dielectric constant κ 3% low and 37% (76 cases); Tauc gap 13% low and 23% (31 cases, and 1 with no value). Over amorphous materials of all sorts, they were 1% high and 2% for 50 bond lengths, and 1% high and 13% for 53 coordination numbers. No formation energy or thermal conductivity was compared.", "properties": {"density": {"bar": "met", "least_change_taken_as_resolved": "12%"}, "Young's modulus": {"bar": "missed, with an error in a change of 21% (23% among films), against a bar of 11% and 64% for predicting no change", "least_change_taken_as_resolved": "26%"}, "refractive index": {"bar": "missed, with an error in a change of 4.1% among films, against a bar of 3.5% and 19% for predicting no change", "least_change_taken_as_resolved": "7%"}, "dielectric constant κ": {"bar": "missed, with an error in a change of 37% (45% among films), against a bar of 15% and 90% for predicting no change", "least_change_taken_as_resolved": "45%"}, "Tauc gap": {"bar": "missed, with an error in a change of 23%, against a bar of 9% and 39% for predicting no change", "least_change_taken_as_resolved": "26%"}, "mean bond length": {"bar": "missed, with an error in a change of 2.7% among films, against a bar of 2% and 22% for predicting no change", "least_change_taken_as_resolved": "4%"}, "mean coordination number": {"bar": "missed, with an error in a change of 13% (15% among films), against a bar of 10% and 69% for predicting no change", "least_change_taken_as_resolved": "17%"}}}, "atoms_in_the_cell": {"La": 9, "N": 29, "O": 32, "Si": 31}, "density_g_per_cm3": 3.816, "youngs_modulus_gpa": 108.284, "mean_coordination": 4.625, "mean_bond_length_angstrom": 1.979, "formation_energy_ev_per_atom": -2.213, "static_dielectric_constant": 13.014, "refractive_index": 1.896, "tauc_gap_ev": 4.685, "bulk_modulus_gpa": 92.222, "shear_modulus_gpa": 41.51, "electronic_dielectric_constant": 3.508, "hse06_gap_between_levels_at_gamma_ev": 4.54, "failures": [], "structure_from_the_learned_potential": {"cubic_cell_side_angstrom": 10.968, "positions_angstrom": {"La": [[7.063, 2.314, 8.866], [0.714, 9.996, 3.574], [9.499, 6.236, 6.903], [4.073, 9.176, 0.805], [4.489, 10.71, 8.457], [2.238, 4.611, 4.81], [10.523, 2.063, 6.677], [8.069, 5.749, 0.006], [5.969, 3.046, 2.769]], "N": [[2.428, 4.186, 7.944], [5.761, 0.776, 1.946], [5.145, 1.747, 7.268], [6.636, 0.15, 10.263], [6.485, 7.621, 3.958], [3.757, 5.125, 0.43], [1.196, 5.71, 9.986], [9.717, 8.812, 7.685], [5.836, 8.406, 9.899], [4.208, 7.25, 2.332], [10.105, 3.854, 2.764], [0.25, 1.352, 2.083], [9.262, 3.914, 5.367], [0.295, 8.607, 10.067], [8.625, 0.351, 6.472], [3.173, 6.28, 6.344], [7.452, 4.12, 7.134], [3.846, 4.296, 2.767], [4.81, 4.467, 7.804], [8.819, 6.125, 3.434], [9.819, 4.01, 0.052], [7.173, 10.534, 4.15], [3.258, 10.959, 6.418], [7.025, 9.451, 7.929], [2.668, 2.375, 0.791], [10.425, 6.508, 1.202], [0.823, 2.848, 9.54], [1.647, 0.4, 10.686], [6.655, 4.703, 4.453]], "O": [[3.807, 8.306, 4.82], [6.788, 4.75, 9.523], [1.349, 4.55, 1.638], [8.412, 8.676, 5.533], [2.528, 10.757, 2.203], [10.57, 9.948, 1.494], [0.801, 2.626, 4.515], [9.396, 6.798, 9.367], [9.538, 1.281, 4.104], [1.959, 8.696, 6.6], [8.577, 9.12, 10.257], [8.389, 0.581, 1.553], [6.952, 2.569, 0.449], [2.945, 9.364, 9.73], [6.262, 5.579, 2.023], [3.589, 6.543, 9.073], [0.594, 10.922, 5.765], [0.152, 5.596, 4.805], [3.389, 2.014, 9.055], [8.71, 8.599, 2.818], [0.17, 7.869, 3.461], [6.558, 6.656, 7.675], [9.992, 1.118, 10.679], [2.211, 7.386, 0.424], [4.589, 8.422, 7.344], [1.185, 10.617, 8.256], [7.235, 2.201, 4.899], [4.934, 9.595, 3.087], [10.779, 4.647, 7.777], [3.302, 2.719, 6.009], [9.309, 2.475, 8.718], [4.828, 1.058, 4.402]], "Si": [[2.145, 1.962, 10.122], [7.077, 6.028, 3.566], [8.138, 0.808, 4.934], [1.006, 4.423, 8.825], [8.496, 9.664, 6.922], [0.601, 7.114, 10.907], [10.701, 4.644, 1.338], [7.591, 3.771, 5.51], [10.162, 2.631, 10.089], [3.471, 5.515, 7.779], [5.965, 8.081, 8.207], [7.106, 9.593, 9.726], [3.867, 3.01, 7.667], [4.183, 1.285, 5.91], [4.527, 5.685, 1.913], [1.736, 10.323, 6.718], [9.726, 8.424, 9.283], [7.695, 8.876, 4.085], [6.374, 5.038, 7.967], [10.659, 2.329, 3.376], [6.964, 0.958, 0.776], [9.839, 7.365, 2.703], [3.364, 7.914, 6.317], [2.806, 6.149, 10.433], [9.963, 0.409, 1.174], [1.419, 9.921, 9.726], [4.856, 8.053, 3.636], [5.682, 0.027, 3.41], [1.801, 0.951, 1.353], [9.845, 4.844, 4.125], [2.851, 3.957, 1.389]]}}, "structure_relaxed_by_dft": {"cubic_cell_side_angstrom": 10.976, "positions_angstrom": {"La": [[7.043, 2.335, 8.889], [0.714, 9.995, 3.591], [9.486, 6.24, 6.913], [4.063, 9.188, 0.796], [4.469, 10.73, 8.482], [2.233, 4.631, 4.815], [10.529, 2.087, 6.669], [8.099, 5.69, 0.029], [5.97, 3.053, 2.767]], "N": [[2.433, 4.189, 7.943], [5.77, 0.789, 1.934], [5.144, 1.752, 7.27], [6.661, 0.187, 10.264], [6.498, 7.629, 3.946], [3.756, 5.13, 0.436], [1.197, 5.696, 9.99], [9.71, 8.801, 7.689], [5.811, 8.48, 9.91], [4.196, 7.255, 2.345], [10.098, 3.845, 2.764], [0.252, 1.332, 2.091], [9.254, 3.932, 5.375], [0.298, 8.604, 10.068], [8.639, 0.349, 6.472], [3.172, 6.291, 6.346], [7.461, 4.148, 7.144], [3.849, 4.301, 2.78], [4.815, 4.473, 7.791], [8.826, 6.13, 3.439], [9.869, 3.985, 0.045], [7.175, 10.546, 4.145], [3.267, 10.964, 6.42], [7.025, 9.467, 7.933], [2.661, 2.383, 0.792], [10.436, 6.489, 1.208], [0.822, 2.813, 9.501], [1.673, 0.393, 10.698], [6.655, 4.706, 4.45]], "O": [[3.841, 8.338, 4.834], [6.778, 4.783, 9.536], [1.356, 4.548, 1.68], [8.412, 8.68, 5.537], [2.546, 10.772, 2.222], [10.598, 9.93, 1.486], [0.795, 2.638, 4.516], [9.417, 6.8, 9.413], [9.537, 1.295, 4.108], [1.955, 8.707, 6.593], [8.581, 9.145, 10.257], [8.408, 0.561, 1.555], [6.997, 2.592, 0.476], [2.943, 9.345, 9.755], [6.268, 5.587, 2.027], [3.596, 6.542, 9.081], [0.601, 10.945, 5.776], [0.151, 5.589, 4.804], [3.406, 2.034, 9.073], [8.727, 8.606, 2.816], [0.174, 7.871, 3.464], [6.537, 6.683, 7.69], [10.016, 1.089, 10.683], [2.202, 7.378, 0.426], [4.571, 8.446, 7.358], [1.223, 10.628, 8.27], [7.234, 2.206, 4.914], [4.955, 9.599, 3.064], [10.78, 4.651, 7.782], [3.297, 2.717, 6.004], [9.293, 2.456, 8.731], [4.824, 1.053, 4.392]], "Si": [[2.15, 1.959, 10.129], [7.087, 6.035, 3.567], [8.14, 0.807, 4.939], [1.006, 4.409, 8.823], [8.5, 9.671, 6.927], [0.584, 7.099, 10.902], [10.72, 4.628, 1.345], [7.585, 3.779, 5.518], [10.178, 2.604, 10.089], [3.477, 5.521, 7.778], [5.949, 8.114, 8.224], [7.114, 9.628, 9.728], [3.866, 3.019, 7.667], [4.183, 1.284, 5.909], [4.521, 5.69, 1.922], [1.744, 10.336, 6.724], [9.731, 8.431, 9.294], [7.705, 8.886, 4.082], [6.37, 5.06, 7.971], [10.664, 2.324, 3.37], [6.992, 0.968, 0.781], [9.852, 7.364, 2.699], [3.367, 7.926, 6.318], [2.803, 6.143, 10.435], [9.983, 0.386, 1.176], [1.42, 9.918, 9.746], [4.868, 8.065, 3.635], [5.688, 0.031, 3.395], [1.808, 0.946, 1.361], [9.844, 4.845, 4.124], [2.857, 3.963, 1.4]]}}, "run_times": ["melt and quench on the learned potential PET-MAD-S 1.6 (with VASP's single points, to correct its pressure), 6 runs (99 to 104 atoms): 3,085 to 7,212 s each on 4 vCPUs (AMD EPYC, Intel Xeon).", "r²SCAN+rVV10 relaxation in VASP, 6 runs (99 to 104 atoms): 270 to 687 s each on 16 vCPUs (AMD EPYC, Intel Xeon).", "r²SCAN response to a field in VASP, 4 runs (99 to 104 atoms): 1,511 to 1,944 s each on 16 vCPUs (AMD EPYC, Intel Xeon).", "r²SCAN+rVV10 force constants in VASP, 4 runs (99 to 104 atoms): 556 to 1,379 s each on 16 vCPUs (AMD EPYC, Intel Xeon).", "r²SCAN+rVV10 elastic constants in VASP, 6 runs (99 to 104 atoms): 833 to 2,032 s each on 16 vCPUs (AMD EPYC, Intel Xeon).", "HSE06 levels in VASP, 4 runs (99 to 104 atoms): 123 to 256 s each on 16 vCPUs (Intel Xeon).", "r²SCAN optical spectrum in VASP, 4 runs (99 to 104 atoms): 689 to 1,900 s each on 16 vCPUs (AMD EPYC, Intel Xeon)."]}